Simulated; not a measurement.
{"formula": "SmEuCuS3", "space_group": "Pnma", "property": "Mössbauer parameters", "of": {"nucleus": "151Eu"}, "method": {"name": "r²SCAN", "program": "our DFT code", "known_error": "In our tests its isomer shifts missed 26 measured ones by 1.3 mm/s on average, of a range of 14."}, "notes": ["The parameters are for atoms at rest. Velocities are for the γ ray of 21.54 keV. The coupling is eQVzz, for the ground level's tabulated quadrupole moment Q of +903 mb (Stone, IAEA, INDC(NDS)-0833, 2021).", "Spin–orbit coupling is left out, which can move the gradients at and beside Eu. In our tests it moved some heavy elements' by next to nothing, and Bi's in Bi₂Se₃ by over half.", "The gradients are those of the magnetic state, whose order, uneven filling of the orbitals or slight distortion can give a site a gradient or an asymmetry that the structure's symmetry forbids.", "The remaining notes are on the crystal's structure and ground state.", "Sm is calculated as trivalent, with its 4f electrons held in the core, so their moment and levels are left out. Its PAW file is pslibrary's, regenerated with an added f projector that was set by agreement with VASP.", "r²SCAN can make the volume of a compound of divalent Eu 5% too small. Sm's empty 4f level may really lie below the conduction band, and narrow the gap.", "r²SCAN puts europium's filled 4f states too high, so the real gap may be much wider than r²SCAN's.", "r²SCAN can choose the wrong magnetic order, or give one to a crystal that really has none."], "caution": "The crystal's structure or ground state is in some doubt; see the notes after the results.", "structure": {"cell": {"a": 10.481, "b": 3.941, "c": 12.754}, "sites": [["Sm", "4c", 0.0206, 0.25, 0.2344], ["Eu", "4c", 0.2889, 0.25, 0.9985], ["Cu", "4c", 0.2295, 0.25, 0.725], ["S", "4c", 0.0491, 0.25, 0.6182], ["S", "4c", 0.263, 0.25, 0.3291], ["S", "4c", 0.3914, 0.25, 0.601]], "relaxed_in": "r²SCAN", "starting_structure": "a calculated one from the Materials Project"}, "values": {"sites": {"Eu": {"isomer_shift_mm_per_s": -12.4, "quadrupole_coupling_mm_per_s": -4.39, "Vzz_1e21_V_per_m2": -3.49, "asymmetry": 0.34, "Vzz_axis": "along b"}}}, "ground_state": {"method": "r²SCAN", "program": "our DFT code", "energy_above_hull_meV_per_atom": 0, "magnetic_order_without_the_4f_moments_of_Sm": "antiferromagnetic", "kind_of_order_is_decided_in_this_method": false}, "notes_on_the_results": {"notes": ["No hyperfine field is given, since in our tests at Eu and Gd its contact part was 3 to 8 times the whole measured field.", "The isomer shift is against EuF₃, from the density at the nucleus by a straight line that is fitted to the measured shifts of 26 sites. It spreads the shifts of Eu(II) about half as widely again as they are measured. For Eu(III) it has held only in oxides and a fluoride. Beside Cl and Br, r²SCAN left that ion partly divalent, and its shift 4 mm/s too low. We haven't compared this nucleus's calculated couplings with measured ones. Any hyperfine field from the 4f moments of Sm is left out.", "The remaining notes are on the crystal's structure and ground state.", "Learned potentials relaxed some other structures of this formula and put them higher, and DFT didn't calculate them, so one may still be lower.", "The magnetic order is undecided, since the lowest states are too close to rank with confidence."]}, "run_times": {"this_property": ["Our DFT code, r²SCAN single point with electric field gradients (24 atoms, 84 k-points, spin-polarised): 73 s on 16 vCPUs (AMD EPYC)."]}}